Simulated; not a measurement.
{"formula": "GeTe2F12", "space_group": "Pnnm", "property": "band gap under pressure", "method": {"name": "r²SCAN, from cells of slightly less and more volume with the shape and atoms relaxed, at 0 K", "program": "dft", "known_error": "In our tests of r²SCAN on nine mostly stiff crystals without moments, the gap's dE/d ln V was on average 1.0 eV from the measured one and its dE/dP 7 meV per GPa, though a soft crystal's error per GPa can be many times that."}, "notes": ["The slopes leave out spin–orbit coupling, which can change them.", "The remaining notes are on the crystal's structure and ground state.", "The gap of a halide in r²SCAN is typically 25 to 35% too narrow, by our tests."], "structure": {"cell": {"a": 7.09, "b": 10.832, "c": 6.369}, "sites": [["Ge", "2a", 0, 0, 0], ["Te", "4g", 0.3848, 0.2944, 0], ["F", "4g", 0.1621, 0.1274, 0], ["F", "4g", 0.3828, 0.6254, 0], ["F", "8h", 0.0176, 0.69, 0.2946], ["F", "8h", 0.1395, 0.924, 0.1989]], "relaxed_in": "r²SCAN", "starting_structure": "a guess, made by putting other elements into another crystal's structure, and relaxing or resizing it with learned potentials"}, "values": {"gap_slope_with_pressure_meV_per_GPa": null, "gap_slope_with_log_volume_eV": 1.79, "least_direct_gap_slope_with_log_volume_eV": 1.52, "hydrostatic_bulk_modulus_GPa": null}, "ground_state": {"method": "r²SCAN", "program": "dft", "energy_above_hull_meV_per_atom": 0, "band_gap_eV": 5.7, "band_gap_with_spin_orbit_eV": 5.63, "magnetic_order": "none"}, "notes_on_the_results": {"notes": ["With 2% less and more volume (steps of 0.02 in ln V), and the shape and atoms relaxed, the pressure changes by +0.31 and −0.27 GPa, which is a bulk modulus of 14.5 GPa. Each 1% of volume changes a by 1.24%, b by −0.54% and c by 0.29%. Since layers, chains and molecules are too easily squeezed without dispersion forces, that modulus can't be trusted, and nor can a slope per GPa, so neither counts as a result.", "The r²SCAN gap changes by −35 meV when squeezed and by +36 meV when stretched, so dE/d ln V is 1.79 eV and dE/dP is −123.5 meV per GPa.", "The least direct gap changes by −30 meV when squeezed and by +31 meV when stretched, so its dE/d ln V is 1.52 eV and its dE/dP is −105.1 meV per GPa."]}, "run_times": {"this_property": ["r²SCAN relaxation in a fixed cell, 8 runs (30 atoms, 90 k-points): from 18 s (4 steps) to 1.8 min (6 steps) on 16 vCPUs, summing to 7.0 min.", "r²SCAN single point with band energies, 3 runs (30 atoms, 24 k-points): from 14 s (bands at 38 k-points) to 28 s (bands at 37 k-points) on 16 vCPUs (Intel Xeon), summing to 63 s.", "Together these used 2.1 vCPU-hours."]}}